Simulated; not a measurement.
{"step": "Ti(CH3CH(CH3)O)3(NH2)* → Ti(CH3CH(CH3)OH)(CH3CH(CH3)O)2(NH)*", "face": "TiN(100)", "about": "Part of a network of reactions for the thermal atomic layer deposition of TiN on itself. The slab was cut from the crystal at rev-vdW-DF2's lattice (a = 4.230 Å), and is 6.4 Å thick, with its lowest 50% of atoms held and N and Ti outermost. In rev-vdW-DF2 it had the lowest surface energy of 6 endings with the film's own formula, of 6 low-index faces that aren't polar, each in its smallest cell. In rev-vdW-DF2's tests of this slab with Cl, CO and an adatom, a finer k-mesh than the energies' moved an energy of adsorption by up to 0.03 eV (1.4%), a wider cell (where the site was the same) by 0.010 eV (0.5%), and more held layers by 0.12 eV (6.2%), where the percentages are of those energies' mean size. Its low work function can bring the program's warning of density in the vacuum, but 7.5 Å more vacuum moved the energies of NH₃, NH₂ and Br by under 0.001 eV (0.1% of their binding). Vibrations are taken on a rigid slab, so by the reduced mass the stretch of a bond to one of its N, other than H's, can be a quarter or more too low.", "method": "Plane-wave PAW DFT in our DFT code. rev-vdW-DF2 made the structures and vibrations, from starts that learned potentials proposed, and r²SCAN+rVV10, optB88-vdW and RPBE are single points on those structures. optB88-vdW is close kin to rev-vdW-DF2, so their agreement shows little, and RPBE has no dispersion, so it binds large fragments too weakly. A star marks what is adsorbed. Each fragment is alone in its cell on a clean face, where a film that grows is crowded and rough. Energies are electronic, with no zero-point energy unless they say so. The slab is Ti60N60, with its lowest 60 atoms held, in a cell of 1.34 nm² by 25 Å, with a dipole correction. Its k-mesh is 2×2 shifted for structures and 2×2 shifted for energies, which are extrapolated from a Gaussian smearing of 0.2 eV. Each energy had a search for lower electronic states. rev-vdW-DF2's also tested for a magnet, and the other methods have spin only where it found one. Wavenumbers are with the slab held still, so by the reduced mass the stretch of a bond to one of its atoms is too low, by up to about half where that atom is much the lighter. Reactants and products are each at their lowest found, and apart, from runs that aren't among those timed here. Atoms count as bonded within 1.22 times the sum of their covalent radii plus 0.1 Å, and hollows of different stacking aren't told apart.", "search": "The learned potential PET-MAD began 18 scans and 40 guesses with the bonds half made, and refined the lowest, which it also tried at 24 other places. Another learned potential climbed from 32 copies of the lowest tops. DFT tried 4 of the lowest paths, and a lower one may exist. Moves between sites and conformers are taken to be faster than the step. One calculator jumped between all these structures, which is the likely cause of any warning on its trajectory's energy.", "known_errors": ["Against 15 barriers of small molecules on Ru, Rh, Ir and NiAl, derived from measurements (three are those of functionals that match molecular beams, one of them RPBE), the mean absolute error was 0.41 eV (46% of the mean size) in rev-vdW-DF2, 0.50 (55%) in r²SCAN+rVV10, 0.35 (39%) in optB88-vdW and 0.16 (18%) in RPBE. On average rev-vdW-DF2 put the 7 from the gas 0.56 eV (77%) too low, the 5 splittings on the surface 0.29 eV (31%) too low and the 3 recombinations 0.28 eV (22%) too high. In rev-vdW-DF2, 29 differences between them of over 0.2 eV (0.87 on average) were 58% off, and 86% had the right sign. So rev-vdW-DF2 missed our pass mark (0.2 eV and 25%, with differences under 50% off and 85% right in sign). RPBE met it. Trends between faces are barely tested. No measured case had a halogen, a precursor or a large ligand, or was on Mo or a silicide.", "In all 26 whole reactions that were checked against tabulated enthalpies (of metal halides, carbonyls and RuO₄), all four methods put the way from the gaseous precursor to the film too far uphill, by a mean 1.6 to 1.9 eV a molecule (47% to 57% of the mean size). Their spread doesn't show this error, and how it's shared among the steps is unknown.", "A random 162 steps were searched again on PET-MAD alone, about three times as hard and from another seed. In rev-vdW-DF2 its top was over 0.1 eV lower (about 14% of a typical barrier) in 24, and that much higher in 11. Only 10 of the lower ones were converged saddles that lead to the products, and those were at most 0.5 eV lower.", "As a test of the program alone, VASP made r²SCAN+rVV10 single points on the same structures for 1099 steps of smaller fragments without spin. Its barriers differed from our DFT code's by a mean 0.004 eV (0.6% of their mean size), and by at most 0.03."], "outcome": "On the lowest proposed path DFT found no saddle, and its products relaxed straight back to the reactants. The path may rise further, so the barrier is a lower bound for it. The top is no stationary point: DFT relaxed it with its reacting coordinates held where PET-MAD's path was highest, and with springs on any other bond within the adsorbate that was about to part.", "top_above_the_reactants_eV": {"rev-vdW-DF2": 1.63, "r²SCAN+rVV10": 1.74, "optB88-vdW": 1.69, "RPBE": 1.49, "range": "0.25 eV, 15% of their mean size (0.11 eV without RPBE)"}, "reaction_energy_eV": {"rev-vdW-DF2": 1.64, "r²SCAN+rVV10": 1.78, "optB88-vdW": 1.69, "RPBE": 1.44, "range": "0.34 eV, 21% of their mean size (0.14 eV without RPBE)", "signs": "agree"}, "rates": {"about": "By transition-state theory, at kT/h over the highest in free energy of the top and the two sides, with no tunnelling, diffusion or count of equivalent paths. Where two fragments meet, a constant is per site, and is to be multiplied by both coverages. The adsorbate's atoms vibrate harmonically on a rigid slab, with imaginary modes and those under 50 cm⁻¹ raised to that, which understates the entropy of what is loosely bound.", "°C": [200, 300, 400], "forward": {"rev-vdW-DF2_zero_point_change_to_the_top_eV": -0.1, "rev-vdW-DF2_prefactor_over_the_top_at_300_°C_per_s": "1.4e+13", "log10_rate_constant_per_s": {"rev-vdW-DF2": [-3.4, -0.4, 1.7], "r²SCAN+rVV10": [-4.9, -1.5, 0.8], "optB88-vdW": [-4.0, -0.9, 1.2], "RPBE": [-1.7, 0.9, 2.8], "range": [3.2, 2.4, 2.0], "range_without_RPBE": [1.5, 1.1, 0.9]}}, "backward": {"rev-vdW-DF2_zero_point_change_to_the_top_eV": -0.06, "rev-vdW-DF2_prefactor_over_the_top_at_300_°C_per_s": "2.5e+12", "log10_rate_constant_per_s": {"rev-vdW-DF2": [13.0, 13.0, 12.9], "r²SCAN+rVV10": [13.0, 13.1, 13.1], "optB88-vdW": [13.0, 13.0, 12.9], "RPBE": [12.6, 12.6, 12.6], "range": [0.4, 0.5, 0.5], "range_without_RPBE": [0.0, 0.1, 0.2]}}}, "in_rev-vdW-DF2": {"apart": {"Ti(CH3CH(CH3)O)3(NH2)*": "Ti to 1 N and 4 Ti; O to 1 Ti (×3); N to 1 Ti", "Ti(CH3CH(CH3)OH)(CH3CH(CH3)O)2(NH)*": "Ti to 1 N and 4 Ti; O to 1 Ti (×3); N to 1 Ti"}, "along_the_path": {"before": {"eV_against_the_top_on_the_structures_mesh": -1.61, "parting_N35–H37_Å": 1.02, "forming_O12–H37_Å": 2.7, "bonded": "Ti to 1 N and 4 Ti; O to 1 Ti (×3); N to 1 Ti"}, "top": {"eV_against_the_top_on_the_structures_mesh": 0.0, "parting_N35–H37_Å": 1.6, "forming_O12–H37_Å": 1.06, "bonded": "Ti to 1 N and 4 Ti; O to 1 Ti (×3); N to 1 Ti"}}, "at_the_top": {"bonds_to_the_slab_Å": {"Ti1–N(s)": [1.93], "Ti1–Ti(s)": [2.78, 2.88, 2.95, 3.18], "O12–Ti(s)": [2.23], "O23–Ti(s)": [2.15], "O34–Ti(s)": [2.14], "N35–Ti(s)": [2.1]}, "own_bonds_Å": {"C2–C6": 1.52, "C6–C8": 1.52, "Ti1–O12": 2.34, "C6–O12": 1.45, "C13–C17": 1.53, "C17–C19": 1.53, "Ti1–O23": 1.99, "C17–O23": 1.42, "C24–C28": 1.53, "C28–C30": 1.52, "Ti1–O34": 1.94, "C28–O34": 1.43, "Ti1–N35": 1.93}, "bader_charge_e": -0.68, "bader_charges_e": {"Ti1": 1.85, "C2": 0.01, "C6": 0.48, "C8": 0.01, "O12": -1.18, "C13": 0.02, "C17": 0.54, "C19": 0.01, "O23": -1.18, "C24": 0.01, "C28": 0.53, "C30": 0.02, "O34": -1.16, "N35": -1.39}, "work_function_eV": {"clean": 3.18, "with_it": 2.45}, "d_band_centre_of_the_bonded_atoms_when_clean_eV": 0.79, "largest_move_of_a_slab_atom_Å": 0.24, "wavenumbers_cm-1": "113i 47 51 54 65 67 87 98 103 113 129 143 159 169 180 193 199 207 222 227 235 252 273 278 280 296 321 331 373 380 406 414 435 449 452 503 519 538 543 586 628 800 819 826 850 889 891 894 901 909 910 915 938 947 1092 1097 1101 1108 1111 1117 1144 1145 1149 1259 1289 1301 1305 1307 1311 1321 1328 1330 1340 1342 1348 1358 1414 1418 1422 1429 1432 1433 1437 1438 1442 1457 1458 1461 2155 2813 2814 2900 2918 2920 2921 2926 2930 2941 2975 2988 2988 2997 2999 3001 3006 3008 3011 3020 3021 3023 3418", "structure_Å": "Ti1 0.00 0.00 1.95; C2 1.46 4.20 3.30; H3 0.39 4.38 3.53; H4 1.71 4.70 2.36; H5 2.06 4.66 4.10; C6 1.75 2.71 3.22; H7 2.80 2.55 2.93; C8 1.45 1.99 4.53; H9 2.08 2.39 5.33; H10 0.39 2.13 4.81; H11 1.65 0.91 4.44; O12 0.97 2.12 2.14; C13 3.87 -0.91 3.42; H14 4.35 -1.35 4.31; H15 3.86 0.19 3.53; H16 4.49 -1.16 2.54; C17 2.46 -1.46 3.23; H18 1.88 -1.24 4.15; C19 2.46 -2.98 3.04; H20 1.46 -3.32 2.73; H21 2.74 -3.49 3.97; H22 3.20 -3.27 2.27; O23 1.82 -0.79 2.15; C24 -1.83 -1.36 4.36; H25 -2.01 -0.29 4.17; H26 -2.58 -1.72 5.08; H27 -0.83 -1.48 4.81; C28 -1.91 -2.15 3.06; H29 -2.92 -2.01 2.62; C30 -1.69 -3.64 3.31; H31 -2.46 -4.04 3.99; H32 -1.73 -4.21 2.37; H33 -0.70 -3.80 3.78; O34 -0.96 -1.68 2.12; N35 -1.42 1.29 2.16; H36 -2.17 1.62 2.78; H37 -0.08 2.16 2.29; Ti(s) 1.27 2.11 -0.06; Ti(s) 2.02 -0.91 0.01; Ti(s) -1.74 1.34 0.08; Ti(s) -1.00 -1.69 -0.02; N(s) 0.13 0.20 0.04"}}, "notes": ["In r²SCAN+rVV10 the top lies below the reactants or the products, so the barrier is only the rise to the higher of those."], "run_times": ["a search for a fragment's poses with the learned potential PET-MAD (157 atoms): 1,625 s on 16 vCPUs (Intel Xeon).", "a search for a step's saddles with the learned potential PET-MAD (157 atoms): 2,057 s on 16 vCPUs (AMD EPYC).", "rev-vdW-DF2 search for a saddle and its ends in our DFT code, with the learned potential PET-MAD choosing the steps, 2 runs (157 atoms): 330 to 5,379 s each on 16 vCPUs (Intel Xeon).", "rev-vdW-DF2 relaxation of a slab in our DFT code (120 atoms): 53 s on 16 vCPUs (AMD EPYC).", "rev-vdW-DF2 single point on a slab in our DFT code, with a search for lower electronic states, 3 runs (120 to 157 atoms): 85 to 949 s each on 16 vCPUs (AMD EPYC, Intel Xeon).", "r²SCAN+rVV10 single point on a slab in our DFT code, with a search for lower electronic states, 2 runs (120 to 157 atoms): 297 to 412 s each on 16 vCPUs (Intel Xeon).", "optB88-vdW single point on a slab in our DFT code, with a search for lower electronic states, 2 runs (120 to 157 atoms): 49 to 63 s each on 16 vCPUs (AMD EPYC).", "RPBE single point on a slab in our DFT code, with a search for lower electronic states, 2 runs (120 to 157 atoms): 45 to 132 s each on 16 vCPUs (Intel Xeon).", "searches for saddles and their ends with a learned potential, and not DFT (157 atoms): 21 s on one shared H100.", "rev-vdW-DF2 force constants of an adsorbate by finite differences in our DFT code, 7 runs (157 atoms): 1,176 to 2,031 s each on 16 vCPUs (Intel Xeon)."]}